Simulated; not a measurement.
{"formula": "Ti3Pt4As4", "space_group": "I-42m", "property": "refractive index and optical absorption", "method": {"name": "r²SCAN by independent particles, moved to HSE06's gap, without excitons, local fields, phonons or spin–orbit coupling", "program": "dft", "known_error": "In our tests on 54 crystals with direct gaps over 1.2 eV, it missed the refractive index measured below the gap by 3% on average, while Abbe numbers were about a quarter too high, and absorption near the edge was often only half the measured."}, "notes": ["If p, d or f levels of Pt form a band edge, spin–orbit coupling mixes them, which can brighten a weak or forbidden transition, though not one that parity forbids.", "The onsets share the error of HSE06's gap. In our tests on nine compounds of Pd, Pt or Ir without moments, none an oxide, fluoride or chloride, HSE06 missed the measured gap by 0.3 eV on average, either way.", "The remaining notes are on the crystal's structure and ground state.", "With spin–orbit coupling a gap in r²SCAN is usually too narrow, so it needn't be nearer the real one than the gap without."], "caution": "Some of these results are doubtful; see the notes after them.", "values": {"refractive_index_at_long_wavelengths": 3.98, "electronic_permittivity": 15.8, "refractive_index_at_589_nm": 5.3, "refractive_index_at_589_nm_by_polarisation": {"across c": 5.35, "along c": 5.2}, "birefringence_at_long_wavelengths": 0.082, "birefringence_at_589_nm": 0.149, "abbe_number": null, "onset_of_direct_absorption_at_1_per_μm_eV": 1.82, "onset_above_band_gap_eV": 0.43, "onset_of_direct_absorption_at_10_per_μm_eV": 2.04, "direct_absorption_at_589_nm_per_μm": 13, "efficiency_of_an_ideal_solar_cell_0.5_μm_thick_by_direct_absorption_percent": 19.3}, "structure": {"cell": {"a": 5.975, "c": 11.645}, "sites": [["Ti", "2a", 0, 0, 0], ["Ti", "4d", 0, 0.5, 0.25], ["Pt", "8i", 0.2378, 0.2378, 0.1302], ["As", "4c", 0, 0.5, 0], ["As", "4e", 0, 0, 0.2624]], "relaxed_in": "r²SCAN", "starting_structure": "a calculated one from the Open Quantum Materials Database"}, "ground_state": {"method": "r²SCAN", "program": "dft", "energy_above_hull_meV_per_atom": 46, "magnetic_order": "none"}, "notes_on_the_results": {"notes": ["Every transition is moved up by 0.56 eV, which makes the least direct gap 1.64 eV, as in HSE06. The band gap in HSE06 is 1.39 eV, and without phonons nothing is absorbed between the two.", "The transition across r²SCAN's least direct gap, at Γ, is forbidden or nearly so: its Kane energy 2|p|²/m is under 0.01 eV. The first transition at that point whose mean Kane energy is 1 eV or more lies 0.23 eV higher.", "The polarisations' onsets lie close together: their spread, from where one reaches 1 per μm to where all do, is 0.06 eV.", "Up to 9 eV, the mean ε₂, smoothed by 0.1 eV, has peaks of 29 at 2.9 eV, 24 at 3.5 eV, 11 at 6.1 eV and 9.8 at 7.6 eV.", "Light of 589 nm lies above the direct gap, so the index there is the real part of a complex one, which we haven't tested and which can change fast with the wavelength. The mean index rises by 0.6633 from 656 to 486 nm, for an Abbe number of 6.5, which doesn't count, since the crystal absorbs at or near those wavelengths.", "Sunlight (AM1.5G) offers 33.5 mA/cm² above the band gap of 1.39 eV, of which a film 500 nm thick on a mirror, with no reflection at its front, absorbs 19.5 by direct transitions. With only the radiative loss of a perfect absorber with that gap, a film's efficiency would be 19.3%.", "Spin–orbit coupling, which is left out, narrows the least direct gap by 0.12 eV, and may move the onsets by as much.", "The remaining notes are on the crystal's structure and ground state.", "At its size, the gap in r²SCAN is typically 20 to 40% too narrow, by our tests, and can be under half the real one."]}, "run_times": {"this_property": ["HSE06 single point with band energies (11 atoms, 75 k-points, bands at 7 k-points): 40 s on 16 vCPUs (AMD EPYC).", "r²SCAN single point with independent-particle optics (11 atoms, 147 k-points, 161 bands, k·p interpolation between the k-points): 87 s on 4 vCPUs (AMD EPYC).", "r²SCAN single point with independent-particle optics (11 atoms, 147 k-points, 1 k-point for the optics, 51 empty bands): 28 s on 4 vCPUs (AMD EPYC).", "Together these used 18 vCPU-minutes."]}}